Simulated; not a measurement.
{"formula": "CuMnSnTe3", "space_group": "P2_1/m", "property": "relaxed structure and formation energy", "method": {"name": "r²SCAN+rVV10", "program": "dft"}, "notes": ["A learned potential took the relaxation's first steps, and DFT finished it. No distortion of lower symmetry was looked for, except any that an order of spins or orbitals brings, so the crystal may be unstable against one.", "The values with spin–orbit coupling rest on a further run, with no atom moved and the spins started along c. All the others leave it out.", "The hull is built from a list of measured and predicted phases of these elements, in the same method. Most of those were relaxed by a learned potential and then loosely by DFT, which in a few left the potential's cell as it was.", "In our tests the cohesive energies of 22 transition metals missed by 0.4 eV per atom on average, and a compound carries its elements' errors in proportion.", "The states at the Fermi level are averaged over about 0.1 eV.", "A label such as Te1 counts that element's sites, in the structure's order.", "Our list of phases has no other structure of this formula, so none was compared.", "r²SCAN+rVV10 can give a metal moments that are too large, or that the real one lacks, and can choose the wrong order."], "structure": {"cell": {"a": 8.454, "b": 4.199, "c": 9.282, "beta": 104.31}, "sites": [["Cu", "2e", 0.0751, 0.25, 0.0337], ["Mn", "2e", 0.6683, 0.25, 0.657], ["Sn", "2e", 0.1779, 0.25, 0.6941], ["Te", "2e", 0.1033, 0.25, 0.3596], ["Te", "2e", 0.5657, 0.25, 0.3495], ["Te", "2e", 0.7507, 0.25, 0.9659]], "relaxed_in": "r²SCAN+rVV10", "before_relaxation": {"source": "a calculated one from the Alexandria database", "space_group": "P2_1/m", "cell": {"a": 8.559, "b": 4.165, "c": 9.385, "beta": 106.75}, "sites": [["Cu", "2e", 0.0765, 0.25, 0.0612], ["Mn", "2e", 0.6828, 0.25, 0.6654], ["Sn", "2e", 0.1969, 0.25, 0.7094], ["Te", "2e", 0.0988, 0.25, 0.3621], ["Te", "2e", 0.5559, 0.25, 0.36], ["Te", "2e", 0.7503, 0.25, 0.9687]]}}, "values": {"formation_energy_eV_per_atom": -0.267, "energy_above_hull_meV_per_atom": 53, "cohesive_energy_eV_per_atom": 3.36, "band_gap_eV": 0.0, "states_at_fermi_level_per_eV_per_atom": 0.31, "unenhanced_sommerfeld_coefficient_mJ_per_K2_per_mol_of_atoms": 0.73, "density_g_per_cm3": 6.45, "volume_Å3_per_atom": 26.6, "magnetic_order": "ferromagnetic", "kind_of_order_is_decided_in_this_method": true, "net_moment_μB_per_formula_unit": 4.28, "formation_energy_with_spin_orbit_eV_per_atom": -0.261, "band_gap_with_spin_orbit_eV": 0.0, "states_at_fermi_level_with_spin_orbit_per_eV_per_atom": 0.31, "dimensions_of_bonding": 3, "is_polar": false, "nearest_neighbours_Å": {"Cu–Cu": 2.45, "Cu–Te": 2.56, "Mn–Te": 2.77, "Sn–Te": 3.01}, "neighbours": {"Cu": "2 Cu at 2.45 Å, 4 Te (2 at 2.56, 1 at 2.66 and 1 at 2.98 Å) and 1 Sn at 3.47 Å [CuTe₄, with angles of 93, 96, 110 and 124°]", "Mn": "6 Te (1 at 2.77, 1 at 2.78 and 4 at 2.88 Å) [MnTe₆ octahedron, angles 86 to 94°]", "Sn": "5 Te (1 at 3.01 and 4 at 3.12 Å) and 1 Cu at 3.47 Å [2 more Te at 3.71 Å]", "Te1": "2 Mn at 2.88 Å, 1 Cu at 2.98 Å and 3 Sn (1 at 3.01 and 2 at 3.12 Å)", "Te2": "3 Mn (1 at 2.77 and 2 at 2.88 Å) and 2 Sn at 3.12 Å", "Te3": "3 Cu (2 at 2.56 and 1 at 2.66 Å) and 1 Mn at 2.78 Å"}, "shortest_distances_of_other_pairs_Å": {"Cu–Mn": 3.78}, "lowest_mixture_of_other_formulas": [{"formula": "Cu5Sn2Te7", "space_group": "C2", "share_of_atoms": 0.467, "formation_energy_eV_per_atom": -0.16, "structure_is_from": "the Materials Project"}, {"formula": "MnTe", "space_group": "P4/nmm", "share_of_atoms": 0.333, "formation_energy_eV_per_atom": -0.568, "structure_is_from": "our own calculations"}, {"formula": "SnTe", "space_group": "Fm-3m", "share_of_atoms": 0.2, "formation_energy_eV_per_atom": -0.283, "structure_is_from": "the Materials Project"}], "energy_above_that_mixture_meV_per_atom": 53}, "notes_on_the_results": {"notes": ["Through its 4 Te, Cu shares edges with 2 Cu and 2 Mn, and corners with 2 Cu (Cu–Te–Cu 110°), 1 Mn and 3 Sn. Through its 6 Te, Mn shares edges with 2 Cu, 4 Mn and 4 Sn, and corners with 1 Cu and 4 Sn. Through its 5 Te, Sn shares edges with 4 Mn and 4 Sn, and corners with 3 Cu and 4 Mn.", "The formation energy is relative to fcc Cu, antiferromagnetic δ-Mn (lower in r²SCAN+rVV10 than its usual form), grey Sn and trigonal Te.", "The MnTe in the mixture lies 12 meV per atom below its usual form, which is in space group P6_3/mmc (COD 1537607)."], "on_the_method": {"known_error": "On compounds with a large volume per atom in our tests, it missed measured formation enthalpies by 0.06 eV per atom and volumes by 1.7% on average. Its competing phases and elements may have used any of our builds. Put on one zero, their energies agreed within 0.13 meV per atom in nine of ten, but about one magnetic run in fifty ended in another state."}}, "run_times": {"relaxation_and_ground_state": ["The learned potential PET-OMat, first guess at the structure, which DFT may not use (12 atoms): 10 s on 4 vCPUs (AMD EPYC).", "r²SCAN+rVV10 single point (12 atoms, 36 k-points, spin-polarised): 36 s on 4 vCPUs (Intel Xeon).", "r²SCAN+rVV10 single point, 17 runs (spin-polarised): from 10 s (12 atoms, 150 k-points, light settings) to 81 s (24 atoms, 144 k-points) on 16 vCPUs, summing to 9.6 min.", "r²SCAN+rVV10 relaxation (12 atoms, 140 k-points, spin-polarised, 8 steps): 68 s on 16 vCPUs (Intel Xeon).", "r²SCAN+rVV10 single point with band energies (12 atoms, 288 k-points, bands at 222 k-points, spin-polarised): 36 s on 16 vCPUs (AMD EPYC).", "r²SCAN+rVV10 single point with density of states (12 atoms, 70 k-points, 560-point k-mesh for the density of states, spin-polarised): 16 s on 16 vCPUs (AMD EPYC).", "r²SCAN+rVV10+SOC single point with density of states (12 atoms, 70 k-points, 560-point k-mesh for the density of states): 63 s on 16 vCPUs (AMD EPYC).", "Together these used 3.4 vCPU-hours."]}}